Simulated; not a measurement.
{"formula": "ZrTi5C3", "space_group": "C2/m", "property": "relaxed structure and formation energy", "method": {"name": "r²SCAN", "program": "dft", "known_error": "On alloys and other crystals with few anions or none in our tests, it missed measured formation enthalpies by 0.05 eV per atom and volumes by 1.5% on average. Its competing phases and elements may have used any of our builds. Put on one zero, their energies agreed within 0.13 meV per atom in nine of ten, but about one magnetic run in fifty ended in another state."}, "notes": ["A learned potential took the relaxation's first steps, and DFT finished it. No distortion of lower symmetry was looked for, except any that an order of spins or orbitals brings, so the crystal may be unstable against one.", "The hull is built from a list of measured and predicted phases of these elements, in the same method. Most of those were relaxed by a learned potential and then loosely by DFT, which in a few left the potential's cell as it was.", "In our tests the cohesive energies of 22 transition metals missed by 0.4 eV per atom on average, and a compound carries its elements' errors in proportion.", "The states at the Fermi level are averaged over about 0.1 eV.", "A label such as Ti1 counts that element's sites, in the structure's order.", "Our list of phases has no other structure of this formula, so none was compared."], "structure": {"cell": {"a": 9.764, "b": 7.067, "c": 8.028, "beta": 115.85}, "sites": [["Zr", "4i", 0.105, 0, 0.3057], ["Ti", "4g", 0, 0.3004, 0], ["Ti", "4i", 0.2354, 0, 0.0311], ["Ti", "4i", 0.431, 0, 0.6335], ["Ti", "8j", 0.1652, 0.2004, 0.6723], ["C", "2a", 0, 0, 0], ["C", "2c", 0, 0, 0.5], ["C", "4i", 0.3339, 0, 0.8338], ["C", "4i", 0.344, 0, 0.3319]], "relaxed_in": "r²SCAN", "before_relaxation": {"source": "a calculated one from the Alexandria database", "space_group": "C2/m", "cell": {"a": 9.792, "b": 7.09, "c": 8.053, "beta": 115.88}, "sites": [["Zr", "4i", 0.1051, 0, 0.3057], ["Ti", "4g", 0, 0.3006, 0], ["Ti", "4i", 0.2358, 0, 0.0312], ["Ti", "4i", 0.4305, 0, 0.6333], ["Ti", "8j", 0.1651, 0.2005, 0.6721], ["C", "2a", 0, 0, 0], ["C", "2c", 0, 0, 0.5], ["C", "4i", 0.3336, 0, 0.8336], ["C", "4i", 0.3443, 0, 0.3319]]}}, "values": {"formation_energy_eV_per_atom": -0.682, "energy_above_hull_meV_per_atom": 71, "cohesive_energy_eV_per_atom": 6.45, "band_gap_eV": 0.0, "states_at_fermi_level_per_eV_per_atom": 0.6, "unenhanced_sommerfeld_coefficient_mJ_per_K2_per_mol_of_atoms": 1.42, "density_g_per_cm3": 4.88, "volume_Å3_per_atom": 13.85, "magnetic_order": "none", "dimensions_of_bonding": 3, "is_polar": false, "nearest_neighbours_Å": {"Ti–C": 2.09, "Zr–C": 2.21}, "neighbours": {"Zr": "3 C (2 at 2.21 and 1 at 2.25 Å) and 13 Ti at 2.99 to 3.60 Å", "Ti1": "3 C at 2.12 Å, 9 Ti at 2.82 to 3.18 Å and 2 Zr at 3.06 Å", "Ti2": "3 C (1 at 2.17, 1 at 2.18 and 1 at 2.20 Å), 2 Zr at 2.99 and 3.24 Å and 9 Ti at 3.01 to 3.20 Å", "Ti3": "3 C (1 at 2.09 and 2 at 2.19 Å), 10 Ti at 2.99 to 3.20 Å and 3 Zr (1 at 3.12 and 2 at 3.60 Å)", "Ti4": "3 C (1 at 2.12, 1 at 2.13 and 1 at 2.14 Å), 8 Ti at 2.83 to 3.21 Å and 3 Zr (1 at 3.03, 1 at 3.07 and 1 at 3.08 Å)", "C1 and C2": "4 Ti at 2.12 to 2.20 Å and 2 Zr at 2.21 Å [CTi₄Zr₂ octahedron, angles 83 to 97°]", "C3": "6 Ti at 2.12 to 2.19 Å [CTi₆ octahedron, angles 83 to 97°]", "C4": "5 Ti at 2.09 to 2.19 Å and 1 Zr at 2.25 Å [CTi₅Zr octahedron, angles 85 to 97°]"}, "lowest_mixture_of_other_formulas": [{"formula": "Ti3C2", "space_group": "Fddd", "share_of_atoms": 0.833, "formation_energy_eV_per_atom": -0.903, "structure_is_from": "Alexandria"}, {"formula": "Zr", "share_of_atoms": 0.111}, {"formula": "Ti", "share_of_atoms": 0.056}], "energy_above_that_mixture_meV_per_atom": 71}, "notes_on_the_results": {"notes": ["Through its 3 C, Zr shares an edge with 1 Ti, and corners with 2 Zr (Zr–C–Zr 180°) and 11 Ti. Through their 3 C, Ti1 and Ti3 each share an edge with 1 Ti, and corners with 2 Zr and 11 Ti (Ti–C–Ti 90 to 180°). Through its 3 C, Ti2 shares an edge with 1 Zr, and corners with 1 Zr and 12 Ti (Ti–C–Ti 88 to 180°). Through its 3 C, Ti4 shares an edge with 1 Ti, and corners with 3 Zr and 10 Ti (Ti–C–Ti 88 to 180°).", "The formation energy is relative to ω-Zr (lower in r²SCAN than its usual form), ω-Ti (lower in r²SCAN than its usual form) and graphite.", "No lower state came from starting with parallel or opposed spins."]}, "run_times": {"relaxation_and_ground_state": ["The learned potential PET-MAD, first guess at the structure, which DFT may not use (18 atoms): 13 s on 4 vCPUs (AMD EPYC).", "r²SCAN single point (18 atoms, 45 k-points, spin-polarised): 27 s on 4 vCPUs (AMD EPYC).", "r²SCAN single point, 12 runs (18 atoms): from 12 s (144 k-points, light settings) to 33 s (144 k-points, spin-polarised, light settings) on 16 vCPUs (AMD EPYC), summing to 3.4 min.", "r²SCAN relaxation (18 atoms, 144 k-points, 5 steps): 17 s on 16 vCPUs (AMD EPYC).", "r²SCAN single point with band energies (18 atoms, 196 k-points, bands at 268 k-points): 20 s on 16 vCPUs (AMD EPYC).", "Together these used 66 vCPU-minutes."]}}